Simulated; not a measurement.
{"formula": "CaCu2", "space_group": "Imma", "property": "orbital make-up of the electronic states", "method": {"name": "r²SCAN, with Löwdin's projections of the states", "program": "our DFT code", "known_error": "In our tests on 61 crystals, our DFT code and VASP agreed within 0.05 eV on a centre and 1 point on a share nine times in ten, but another choice of orbitals often changes a share by 10 to 60% of itself, and typically moves a centre by 0.1 eV, or by 0.3 for an early metal's d and 0.7 for a metal's p."}, "notes": ["Our DFT code projects the states on free atoms' orbitals, made orthogonal by Löwdin's method, and our own script averages over energy, so counts and shares are approximate.", "A shell's centre is the mean energy of the middle 80% of its filled states, over all its element's atoms, and its marks are the means around their 10% and 90% points. Its count includes its share of the bonds, so a formally empty shell has one too.", "Energies are from the Fermi level, and states are counted down to −12 eV. A shell may have gaps between its marks, so its centre is a mean and needn't be a level. Weight in a distant band can pull a mark far out, and the centre too.", "Densities of states are of both spins, and are converged to about 5%, except beside narrow peaks and in dips. Those at the Fermi level are averaged over about 0.1 eV, so beside a steep edge they take in its tail.", "The empty d shell of Ca is projected on for the shares, and not for the counts.", "The d shell of Ca is wide enough to take in part of the neighbours' states, so its weight at the Fermi level can be too high."], "caution": "Some of these results are doubtful; see the notes after them.", "values": {"filled_shells": {"Cu 3d": {"electrons_per_atom": 9.9, "centre_eV": -2.98, "lower_mark_eV": -3.7, "upper_mark_eV": -2.1}}, "states_at_the_fermi_level_per_eV_per_atom": 0.36, "mean_states_per_eV_per_atom_in_ranges_from_the_fermi_level": {"−1.5 to 0 eV": 0.34, "−0.3 to 0 eV": 0.33, "0 to 0.3 eV": 0.4, "0 to 1.5 eV": 0.53}, "shares_at_the_fermi_level_percent": {"Ca 3d": 32, "Cu 3d": 11, "the rest": 57}, "states_at_the_fermi_level_per_eV_per_atom_of_its_element": {"Ca 3d": 0.35, "Cu 3d": 0.06}}, "structure": {"cell": {"a": 4.302, "b": 6.996, "c": 7.253}, "sites": [["Ca", "4e", 0, 0.25, 0.0507], ["Cu", "8h", 0, 0.0651, 0.6629]], "relaxed_in": "r²SCAN", "starting_structure": "a calculated one from the Open Quantum Materials Database"}, "ground_state": {"method": "r²SCAN", "program": "our DFT code", "energy_above_hull_meV_per_atom": 21, "magnetic_order": "none"}, "notes_on_the_results": {"notes": ["Within 1.5 eV of the Fermi level the density of states, per eV and atom and averaged over about 0.1 eV, is highest (0.62) at +0.95 eV. Within 1.5 eV of the Fermi level it is lowest (0.28) at −0.35 eV.", "The rest of the states lies in shells that aren't named, such as most elements' outer s, or in no orbital, as between the atoms. At the Fermi level it is so large that the named shells are a poor description. Most metals' empty p shells aren't projected on, so their neighbours' counts and shares take in part of that weight."]}, "run_times": {"this_property": ["Our DFT code, r²SCAN single point with density of states, 2 runs (6 atoms, 10×10×10 k-mesh, 18×18×18 k-mesh for the density of states): 27 s each on 16 vCPUs (AMD EPYC).", "Of these, the runs added for the analysis of the shells (methods run: r²SCAN) used 7.2 vCPU-minutes.", "Of these, the runs added for the analysis of the Fermi level (methods run: r²SCAN) used 7.2 vCPU-minutes.", "A calculation may also rest on runs that weren't added for it."]}}